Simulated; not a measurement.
{"formula": "KZnPdCl6", "space_group": "C2", "property": "effective masses", "method": {"name": "r²SCAN+rVV10 without spin–orbit coupling or phonons, as the bare bands' conductivity masses, averaged over each edge's carriers at 300 K", "program": "The DFT code and BoltzTraP2 26.3.1"}, "notes": ["A carrier's mass is the harmonic mean over directions.", "The distance to the next band is the least at one k-point, among the states within 0.1 eV of the edge.", "The moments are held in their order, which a real crystal may have lost at 300 K. Another order, even of nearly the same energy, can halve or double a heavy mass.", "Values are capped at 50 mₑ. A heavier mass is only rough, and the interpolation's noise can make it far too light.", "The remaining notes are on the crystal's structure and ground state.", "Without a U, the gap in r²SCAN+rVV10 of a compound with moments on an open d shell can be several times too narrow.", "r²SCAN+rVV10 can choose the wrong magnetic order, or give one to a crystal that really has none."], "caution": "Some of these results are doubtful; see the notes after them.", "structure": {"cell": {"a": 6.436, "b": 10.61, "c": 6.854, "beta": 92.44}, "sites": [["K", "2a", 0, 0, 0], ["Zn", "2b", 0, 0.3265, 0.5], ["Pd", "2b", 0, 0.6705, 0.5], ["Cl", "4c", 0.1342, 0.5087, 0.6975], ["Cl", "4c", 0.1775, 0.8218, 0.6931], ["Cl", "4c", 0.1831, 0.1894, 0.716]], "relaxed_in": "r²SCAN+rVV10", "starting_structure": "a calculated one from the Alexandria database"}, "values": {"electron_mass_mₑ": 15, "electron_masses_by_direction_mₑ": {"along b": 5.7, "normal to the bc plane": 38, "along c": "over 50"}, "electron_density_of_states_mass_mₑ": 14, "effective_density_of_conduction_states_at_300_K_per_cm3": 1.2e+21, "distance_to_the_next_conduction_band_of_its_spin_eV": 0.05, "hole_mass_mₑ": 8.2, "hole_masses_by_direction_mₑ": {"along a": 3.3, "along b": 15, "normal to the ab plane": "over 50"}, "hole_density_of_states_mass_mₑ": 6.4, "effective_density_of_valence_states_at_300_K_per_cm3": 4.1e+20, "distance_to_the_next_valence_band_of_its_spin_eV": 0.86}, "ground_state": {"method": "r²SCAN+rVV10", "program": "dft", "energy_above_hull_meV_per_atom": 63, "magnetic_order": "antiferromagnetic", "kind_of_order_is_decided_in_this_method": false}, "notes_on_the_results": {"notes": ["Electrons: 5.65 mₑ along b, 37.5 normal to the bc plane and 450 along c, with a harmonic mean of 14.6. Their density-of-states mass, with all bands and valleys, is 13.5 mₑ. At the edge's own wavevector, the next band of its spin lies 0.21 eV higher. Among the states within 0.1 eV of the edge, that vertical distance falls to about 0.05 eV.", "Holes: 3.32 mₑ along a, 15.0 along b and 12000 normal to the ab plane, with a harmonic mean of 8.15. Their density-of-states mass, with all bands and valleys, is 6.42 mₑ. At the edge's own wavevector, the next band of its spin lies 1.04 eV lower. Among the states within 0.1 eV of the edge, that vertical distance falls to about 0.86 eV.", "The gap of these bands, 0.82 eV, is well under HSE06's, 1.90, so their edges may be other states than the real ones, or have other shapes.", "The magnetic cell is twice as large as the crystal's primitive cell. That folds the bands, so the next band can be the same one, brought from another wavevector.", "The remaining notes are on the crystal's structure and ground state.", "The magnetic order is undecided, since the lowest states are too close to rank with confidence.", "The gap depends on the order: in r²SCAN+rVV10 and on the same k-points, another state, with a net moment of 1.0 μB per formula unit, has a gap that is 0.06 eV narrower."], "on_the_method": {"known_error": "We have no test on magnets or on bands as narrow as its electrons' and holes', whose masses depend strongly on the functional, and whose real carriers often hop as small polarons."}}, "run_times": {"this_property": ["r²SCAN+rVV10 single point with band energies, 6 runs (18 atoms, 96 k-points, spin-polarised): from 21 s (bands at 1 k-point) to 4.0 min (bands at 223 k-points) on 16 vCPUs (Intel Xeon), summing to 11 min.", "BoltzTraP2, band interpolation and Boltzmann transport (18 atoms, 8 bands, 227 irreducible k-points): 4 s on 4 vCPUs (Intel Xeon).", "Together these used 3.1 vCPU-hours."]}}